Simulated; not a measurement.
{"formula": "RbNaAuH3", "space_group": "P6_3/mmc", "property": "effective masses", "method": {"name": "r²SCAN without spin–orbit coupling or phonons, as the bare bands' conductivity masses, averaged over each edge's carriers at 300 K", "program": "The DFT code and BoltzTraP2 26.3.1", "known_error": "In our tests against HSE06 with spin–orbit coupling, r²SCAN's mean masses were 8% off for the electrons of 12 semiconductors and 13% off for the holes of nine, which were mostly too light."}, "notes": ["A carrier's mass is the harmonic mean over directions.", "The distance to the next band is the least at one k-point, among the states within 0.1 eV of the edge.", "Coordinates of k are in the reciprocal axes of the conventional cell.", "The remaining notes are on the crystal's structure and ground state.", "The gap in r²SCAN is typically 20 to 30% too narrow, by our tests."], "values": {"electron_mass_mₑ": 0.61, "electron_density_of_states_mass_mₑ": 0.92, "effective_density_of_conduction_states_at_300_K_per_cm3": 2.2e+19, "conduction_bottom_at": "near k = (0, 0, 0.29)", "distance_to_the_next_conduction_band_eV": 0.14, "hole_mass_mₑ": 0.99, "hole_masses_by_direction_mₑ": {"in the ab plane": 0.81, "along c": 1.9}, "hole_density_of_states_mass_mₑ": 2.5, "effective_density_of_valence_states_at_300_K_per_cm3": 1e+20, "valence_top_at": "M", "distance_to_the_next_valence_band_eV": 0.43}, "structure": {"cell": {"a": 6.156, "c": 6.616}, "sites": [["Rb", "2c", "1/3", "2/3", 0.25], ["Na", "2a", 0, 0, 0], ["Au", "2d", "1/3", "2/3", 0.75], ["H", "6h", 0.8294, 0.6588, 0.25]], "relaxed_in": "r²SCAN", "starting_structure": "a calculated one from the Alexandria database"}, "ground_state": {"method": "r²SCAN", "program": "dft", "energy_above_hull_meV_per_atom": 72, "magnetic_order": "none"}, "run_times": {"this_property": ["r²SCAN single point with band energies, 3 runs (12 atoms, 4×4×4 k-mesh): from 7 s (bands at 1 k-point) to 11 s (bands at 32 k-points) on 4 vCPUs (Intel Xeon), summing to 26 s.", "r²SCAN single point with band energies, 4 runs (12 atoms, 4×4×4 k-mesh): from 7 s (bands at 231 k-points) to 18 s (bands at 320 k-points) on 16 vCPUs (Intel Xeon), summing to 47 s.", "BoltzTraP2, band interpolation and Boltzmann transport (12 atoms, 6 bands, 404 irreducible k-points): 21 s on 4 vCPUs (Intel Xeon).", "Together these used 16 vCPU-minutes."]}}